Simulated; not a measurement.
{"formula": "Rb2CaNiCl6", "space_group": "R-3m", "property": "Bader charges", "method": {"name": "r²SCAN+U+rVV10 (U = 2.4 eV on Ni), with Bader's analysis of the density", "program": "our DFT code", "known_error": "In our tests on over 100 crystals, our DFT code's and VASP's mean charges of an element differed by 0.01 e in the median, and by about 0.3 e at most, in perchlorates, where our DFT code's match a calculation with all the electrons."}, "notes": ["Sites are numbered by element in the order of the structure's list, and are given only where an element's atoms differ by 0.05 e or more.", "A Bader charge is not an oxidation state: in a salt it's usually smaller, and in an alloy it also counts how the atoms share the space.", "Our own script averages the atoms' charges, and gives any maximum of the density on a bond between two like atoms of a non-metal or metalloid to those atoms.", "The remaining notes are on the crystal's structure and ground state.", "In our tests on five chlorides and bromides, the gap in r²SCAN with a U was up to 1.5 eV too narrow.", "r²SCAN+U+rVV10 can choose the wrong magnetic order, or give one to a crystal that really has none."], "structure": {"cell": {"a": 7.132, "c": 36.415}, "sites": [["Rb", "6c", 0, 0, 0.1289], ["Rb", "6c", 0, 0, 0.2925], ["Ca", "6c", 0, 0, 0.413], ["Ni", "3a", 0, 0, 0], ["Ni", "3b", 0, 0, 0.5], ["Cl", "18h", 0.1575, 0.8425, 0.0383], ["Cl", "18h", 0.1622, 0.8378, 0.4617]], "relaxed_in": "r²SCAN+U+rVV10 (U = 2.4 eV on Ni)", "starting_structure": "a calculated one from the Alexandria database"}, "values": {"mean_charges_e": {"Rb": 0.89, "Ca": 1.56, "Ni": 1.18, "Cl": -0.75}, "charges_of_unlike_sites_e": {"Ni1": 1.21, "Ni2": 1.15}, "mean_basin_volumes_Å3": {"Rb": 29.0, "Ca": 12.3, "Ni": 10.1, "Cl": 31.2}}, "ground_state": {"method": "r²SCAN+U+rVV10", "program": "our DFT code", "energy_above_hull_meV_per_atom": 33, "magnetic_order": "antiferromagnetic"}, "notes_on_the_results": {"notes": ["The remaining notes are on the crystal's structure and ground state.", "The spins lie 7.1 Å or more apart and hardly couple, so they would be paramagnetic at all but the lowest temperatures."]}, "run_times": {"this_property": ["Our DFT code, r²SCAN+U+rVV10 single point with Bader charges (40 atoms, 50 k-points, spin-polarised): 3.0 min on 16 vCPUs (Intel Xeon)."]}}